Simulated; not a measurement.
{"formula": "K2ReF6", "space_group": "P-3m1", "property": "lattice thermal conductivity", "of": {"temperature_K": 300}, "method": {"name": "the phonons' Boltzmann equation with three-phonon, four-phonon and isotope scattering but none by spins, and wave-like tunnelling between branches, on forces from r²SCAN", "program": "Our DFT code, phono3py 4.13 and FourPhonon 1.3, with our own scripts for the force constants", "known_error": "In our tests near 300 K, some in PBEsol, crystals that were too anharmonic for this method or had imaginary modes came out at 0.3 to 4 times the measured value."}, "notes": ["Wavevectors q are in the reciprocal axes of the conventional cell.", "The values leave out spin–orbit coupling.", "The remaining notes are on the crystal's structure and ground state.", "With spin–orbit coupling a gap in r²SCAN is usually too narrow, so it needn't be nearer the real one than the gap without.", "The magnetic orders were compared without spin–orbit coupling, which is strong on Re, and can change which is lowest.", "r²SCAN can choose the wrong magnetic order, or give one to a crystal that really has none."], "caution": "Some of these results are doubtful; see the notes after them.", "structure": {"cell": {"a": 5.851, "c": 4.523}, "sites": [["K", "2d", "1/3", "2/3", 0.2909], ["Re", "1a", 0, 0, 0], ["F", "6i", 0.164, 0.836, 0.7699]], "relaxed_in": "r²SCAN", "starting_structure": "a measured one from the Crystallography Open Database"}, "values": {"conductivity_W_per_m_K": null}, "ground_state": {"method": "r²SCAN", "program": "our DFT code", "energy_above_hull_meV_per_atom": 0, "magnetic_order": "antiferromagnetic"}, "notes_on_the_results": {"notes": ["The conductivity isn't settled, since at 300 K the calculated widths of its phonons are on average 11.6% of their frequencies, and we trust this perturbation theory only up to 8%. Without four-phonon scattering, whose calculated rates are unsure once they are so high, the mean width would be 5.2%. The fitted force constants give no imaginary phonon.", "The solution itself came to 0.74 W/(m K), as a mean over directions. That and the figures below may be far off, and count as no values. In our tests, crystals that were too anharmonic mostly came out at 0.4 to 0.9 times their measured conductivities, but CuI at 4 times. The force constants were fitted to the forces in 52 randomly displaced supercells, with Born charges found by perturbation theory in our DFT code with PBEsol+U, on the crystal as relaxed in that, with a U of 2.5 eV on Re.", "By direction, the solution came to 0.75 W/(m K) in the plane of a and b, and 0.72 along c.", "The forces are those of the antiferromagnetic state that was calculated, at 0 K. Its spins then have less symmetry than the crystal, so the fit averages the force constants over their domains, and misses the harmonic forces by 0.7%. Heat that the spins carry is left out, and so is their scattering of phonons. That scattering would lower the lattice's part, above all where the spins are disordered. In our test at 300 K, MnF₂, MnO and MnTe, and NiO and Fe₂O₃ with a U, came out at 0.7 to 1.4 times their measured conductivities, but Cr₂O₃ at 3.4 times.", "The heat capacity is 2.41 MJ/(m³ K). In displacements as large as classical thermal motion's, the cubic forces are 21% of the harmonic ones. The strongest bonds set that figure, which says little of a loosely held atom. Over all the modes, most of which carry little heat, the phonons' widths are on average 11.6% of their frequencies, and would be 5.2% without four-phonon scattering. Four-phonon collisions make 32% of the scattering of those that carry the heat.", "Half of the heat is carried by phonons below 49 cm⁻¹, and nine tenths below 235, in a spectrum that reaches 616 and whose widest gap runs from 275 to 499. Half is carried by free paths of over 3.0 nm, in modes that hold 2.0% of the heat capacity. Half is carried by phonons that are faster than 1.7 km/s, and half by those that live longer than 1.8 ps. These medians follow whichever modes still carry the heat, so more scattering can raise them.", "By frequency, in steps of 100 cm⁻¹ from zero, the shares of the heat are 77, 10, 5, 0, 0 and 7%. By branch, counted from the lowest at each wavevector, the first 6 carry 19, 27, 6, 24, 1 and 1%, and the other 21 together 23%.", "These are the 8 modes with the largest shares of the heat on this mesh of 1,053 wavevectors, each with its number of equivalent wavevectors, its frequency, speed and lifetime, and their joint share: branch 4 at q = (1/9, 0, 0), ×6, 26 cm⁻¹, 3.5 km/s, 7.8 ps, 6.2%; branch 2 at q = (1/9, 0, 0), ×6, 14 cm⁻¹, 2.0 km/s, 9.5 ps, 2.5%; branch 4 at q = (1/9, 1/9, 1/13), ×12, 46 cm⁻¹, 2.9 km/s, 3.3 ps, 2.4%; branch 4 at q = (1/9, 1/9, 0), ×6, 44 cm⁻¹, 3.1 km/s, 4.8 ps, 2.2%; branch 4 at q = (2/9, 0, 0), ×6, 50 cm⁻¹, 3.1 km/s, 3.5 ps, 1.4%; branch 2 at q = (0, 1/9, 1/13), ×6, 17 cm⁻¹, 1.8 km/s, 7.8 ps, 1.3%; branch 2 at q = (1/9, 0, 1/13), ×6, 18 cm⁻¹, 2.0 km/s, 6.5 ps, 1.3%; branch 1 at q = (1/9, 0, 1/13), ×6, 17 cm⁻¹, 1.8 km/s, 7.5 ps, 1.3%. The modes nearest Γ also stand for the longer waves that the mesh misses, so their shares, and those of the lowest frequencies, depend on the mesh. The four-phonon rates are sampled at random, so the lifetime and share of a mode that is scattered mostly that way can be far off.", "It would be 53% higher without four-phonon scattering, the same with one isotope of each element, and the same by relaxation times, which treat every collision as resisting the flow. Tunnelling between modes gives 30% of it, or 0.22 W/(m K), which is left out of the shares of the heat above. Our own correction for the longest sound waves, which phono3py's mesh samples poorly, gives 6% of the conductivity. In grains of 100 nm, whose walls scatter every phonon, it is 0.71 W/(m K), or 96% as much. That includes 0.22 W/(m K) of tunnelling, which was calculated again with the walls' scattering added to the modes' widths. Of the heat in those grains, tunnelling aside, half is carried below 50 cm⁻¹ and nine tenths below 254, and the lowest three branches carry 52%. With tunnelling, the conductivity within such a grain is 0.71 W/(m K) along a, 0.71 along b and 0.70 along c. Tunnelling isn't calculated again for the mean values without four-phonon scattering and with one isotope of each element, but is held at 0.22 W/(m K).", "By the fitted force constants, the lowest optical mode at Γ is 15 cm⁻¹, moving the atoms mostly perpendicular to c, with 100% of its kinetic energy on F; and the lowest mode of the waves that double the cell, at M, is 42 cm⁻¹, moving the atoms mostly along c, with 62% of its kinetic energy on Re and 35% on F. Under 40 cm⁻¹ the fit can be off by tens of cm⁻¹, and can hide a weak instability. A mode can be low because its atoms are heavy, so these shares needn't show which atom is held most loosely.", "At 300 K its phonons are strongly damped. Heat then also shifts their frequencies, which is left out, and can change the value by a third or more.", "In its harmonic spectrum, by frozen waves, a mode at Γ or on the zone's boundary is too soft, beside the calculation's noise, to be sure of its frequency or that it's real.", "The remaining notes are on the crystal's structure and ground state.", "Only estimates put some other structures of this formula higher, so one may still be lower. They rest partly on stored DFT results in our DFT code's r²SCAN+rVV10 and VASP's r²SCAN, shifted by a fit to the scale of our DFT code's r²SCAN, and partly on a structure that a learned potential relaxed, and DFT didn't.", "Without a U, the gap in r²SCAN of a compound with moments on an open d shell can be several times too narrow."]}, "run_times": {"this_property": ["Drawing of randomly displaced supercells: 2 s on 4 vCPUs (AMD EPYC).", "Our DFT code, r²SCAN single point, 56 runs (spin-polarised): from 9 s (54 atoms, 6 k-points) to 49 s (90 atoms, 2×2×2 k-mesh) on 16 vCPUs (AMD EPYC), summing to 25 min.", "Our DFT code, PBEsol+U single point (18 atoms, 36 k-points, spin-polarised): 11 s on 4 vCPUs (AMD EPYC).", "Our DFT code, PBEsol+U single point (18 atoms, 160 k-points, spin-polarised): 10 s on 16 vCPUs (AMD EPYC).", "Our DFT code, PBEsol+U relaxation (18 atoms, 36 k-points, spin-polarised, 5 steps): 8 s on 16 vCPUs (AMD EPYC).", "Our DFT code, PBEsol+U single point with band energies, 2 runs (18 atoms, 160 k-points, spin-polarised): 17 s (bands at 84 k-points) and 17 s (bands at 53 k-points) on 16 vCPUs (AMD EPYC).", "Our DFT code, PBEsol+U DFPT permittivity and Born charges with their ground state (18 atoms, 36 k-points, spin-polarised): 1.9 min on 16 vCPUs (AMD EPYC).", "phono3py and FourPhonon, phonon Boltzmann transport with three-phonon scattering and randomly sampled four-phonon processes, after a fit of force constants to given forces (9 atoms, 1,053 three-phonon q-points): 3.3 min on 16 vCPUs (AMD EPYC).", "Together these used 8.3 vCPU-hours."]}}